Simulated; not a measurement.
{"formula": "La3SbTe2", "space_group": "Immm", "property": "band gap", "method": {"name": "HSE06, without phonons or spin–orbit coupling", "program": "dft", "known_error": "In our tests HSE06 closed several narrow gaps, of up to 0.3 eV, and an optical one of 0.75 eV. A zero can also be false where the real crystal has a lower symmetry."}, "notes": ["The calculation keeps the crystal's symmetry, so it could miss a gap that needs orbitals or charges to order, or atoms to pair."], "values": {"band_gap_eV": 0.0, "band_gap_with_spin_orbit_eV": null}, "structure": {"cell": {"a": 4.587, "b": 6.477, "c": 13.781}, "sites": [["La", "2a", 0, 0, 0], ["La", "4i", 0, 0, 0.3384], ["Sb", "2d", 0.5, 0, 0.5], ["Te", "4j", 0.5, 0, 0.168]], "relaxed_in": "r²SCAN+rVV10", "starting_structure": "a calculated one from the Alexandria database"}, "ground_state": {"method": "r²SCAN+rVV10", "program": "dft", "energy_above_hull_meV_per_atom": 0, "band_gap_eV": 0.0, "band_gap_with_spin_orbit_eV": 0.0, "magnetic_order": "none"}, "notes_on_the_results": {"notes": ["HSE06 with spin–orbit coupling wasn't run, since so plain a metal would have no gap with it either."]}, "run_times": {"this_property": ["HSE06 single point with band energies (6 atoms, 72 k-points, bands at 5 k-points): 1.9 min on 16 vCPUs (AMD EPYC)."]}}